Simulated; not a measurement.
{"formula": "SrV2O6", "space_group": "Pnma", "property": "vacancy", "of": {"defect": "O vacancy", "site": ["O", "4c", 0.2818, 0.25, 0.284], "charge": 0}, "method": {"name": "r²SCAN supercell, relaxed in a fixed cell", "program": "dft", "known_error": "In 25 pure metals the vacancy's energy was 0.3 eV from the measured one on average and up to 1.1 eV off, and O's in twelve oxides 0.8 eV and up to 1.9; no alloy or metallic compound was checked, and of magnetic compounds only two oxides, whose O vacancies were 0.3 and 0.9 eV too high."}, "notes": ["It is in a supercell of 108 atoms that repeats every 10.4 Å.", "In the compound the chemical potential of O is at most its element's, and wherever it is lower, the vacancy costs less by as much.", "Only the neutral defect was calculated, though in a crystal with a gap a charged one may cost less.", "An element's sites are numbered in the order in which the structure lists them.", "The remaining notes are on the crystal's structure and ground state.", "In our tests on thirteen oxides of pentavalent V, the gap in r²SCAN was from 13% narrower than the measured one to 30% wider, and more often wider."], "structure": {"cell": {"a": 9.688, "b": 3.645, "c": 12.72}, "sites": [["Sr", "4c", 0.1338, 0.25, 0.1175], ["V", "4c", 0.0025, 0.25, 0.6327], ["V", "4c", 0.2427, 0.25, 0.4065], ["O", "4c", 0.0336, 0.25, 0.4036], ["O", "4c", 0.171, 0.25, 0.6082], ["O", "4c", 0.2818, 0.25, 0.284], ["O", "4c", 0.308, 0.25, 0.9306], ["O", "4c", 0.3927, 0.25, 0.4749], ["O", "4c", 0.4744, 0.25, 0.7399]], "relaxed_in": "r²SCAN", "starting_structure": "a measured one from the Crystallography Open Database"}, "values": {"formation_energy_with_its_atom_put_in_its_element_eV": 2.91, "element_as": "O₂ molecules", "change_of_net_moment_muB": 0.0}, "ground_state": {"method": "r²SCAN", "program": "dft", "energy_above_hull_meV_per_atom": 0, "magnetic_order": "none"}, "notes_on_the_results": {"notes": ["Of the sites that DFT relaxed, the cheapest is O3.", "The atom was taken from O4, but on relaxing, a neighbour on O3 moves into its place.", "Some of its spins oppose each other, with up to 0.6 μB on one atom. The crystal's gap in r²SCAN is 3.09 eV, and the vacancy leaves 2.0 electrons in it, about 2.5 eV above the valence band.", "A learned potential (PET-OMat) gave DFT its first guesses. It also pushed the atoms around this vacancy to look for other minima, and the lowest that it reached in that way led DFT to the same energy as another starting structure. Also relaxed: O2 from a pushed guess, whose vacancy moves to a neighbouring O5 site, 0.83 eV higher; O2 from the undistorted crystal, 1.18 eV higher (its largest move is O's 0.29 Å and its highest filled level lies about 2.7 eV above the valence band); O4 from the undistorted crystal, 1.53 eV higher (its largest move is Sr's 0.15 Å and its highest filled level lies about 2.2 eV above the valence band). Further sites were relaxed only with that potential, which can't rule out O1 and O6."]}, "run_times": {"this_property": ["The learned potential PET-OMat, relaxations of a supercell with a vacancy (107 atoms, 6 defect positions): 9.8 min on 16 vCPUs (AMD EPYC).", "r²SCAN relaxation in a fixed cell, 16 runs (6 k-points): from 65 s (108 atoms, 6 steps) to 9.6 min (107 atoms, spin-polarised, 26 steps) on 16 vCPUs (AMD EPYC), summing to 44 min.", "r²SCAN single point, 20 runs: from 19 s (36 atoms, 54 k-points) to 3.4 min (107 atoms, 18 k-points, spin-polarised) on 16 vCPUs (AMD EPYC), summing to 32 min.", "r²SCAN single point (36 atoms, 18 k-points): 12 s on 4 vCPUs (AMD EPYC).", "Together these used 23 vCPU-hours.", "Its runs, timed or not, include those on the perfect crystal, but not any shared ones behind its element's energy."]}}